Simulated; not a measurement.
{"formula": "TlS", "space_group": "I4/mcm", "property": "the band gap in LAK, TASK, mTASK or HLE17, semilocal stand-ins for a hybrid", "method": {"name": "a meta-GGA made for gaps, starting from the crystal as relaxed in r²SCAN+rVV10", "program": "VASP 6.6.1", "settings": {"functional": "mTASK"}, "run_in": "mTASK", "in_general": "Each meta-GGA is self-consistent on the ground state's structure and magnetic order, without spin–orbit coupling. Against measured gaps, our mean signed errors for s–p semiconductors and for insulators over 4.5 eV were: TASK +0.1 and −0.5 eV, mTASK +0.4 and +0.5, LAK −0.2 and −2.4, HLE17 −0.3 and −1.7, and r²SCAN −0.6 and −2.5. All were low for oxides with empty d shells, and TASK averaged −0.7 in oxides and fluorides. VASP gives the levels, and our own scripts find the band edges. Any check in GPAW calls Libxc through a wrapper of our own for LAK and HLE17, and makes some of its PAW files afresh.", "caveats": ["With Tl, Pb or Bi, mTASK's gaps lay 1.0 eV over the measured ones on average in our six tests, partly for want of spin–orbit coupling."]}, "notes": ["With Tl, Pb or Bi, mTASK's gaps lay 1.0 eV over the measured ones on average in our six tests, partly for want of spin–orbit coupling."], "values": {"band_gap_in_mTASK_in_eV": 1.17, "excess_of_the_least_direct_gap_over_the_band_gap_in_mTASK_in_eV": 0.75}, "structure": {"cell": {"a": 7.761, "c": 6.855}, "sites": [["Tl", "4a", 0, 0, 0.25], ["Tl", "4b", 0, 0.5, 0.25], ["S", "8h", 0.1745, 0.6745, 0]], "relaxed_in": "r²SCAN+rVV10", "starting_structure": "a measured one from the Crystallography Open Database"}, "notes_on_the_results": {"notes": ["Band gap in mTASK, by VASP, on the structure that r²SCAN+rVV10 gave: 1.17 eV, indirect, from the zone-boundary point k = (1, 0, 0) to a point near k = (0.5, 0.5, 0.25). The least direct gap is 1.92 eV, at a point near k = (0, 0, 0.83). Here k is in the reciprocal axes of the conventional cell.", "Band gap in r²SCAN+rVV10 itself, by our DFT code in the ground state: 0.60 eV, indirect, from the zone-boundary point k = (1, 0, 0) to a point near k = (0.5, 0.5, 0.26)."]}, "run_times": {"this_calculation": ["VASP, mTASK ground state and band-edge search (8 atoms, 5×5×5 k-mesh): 2.3 min on 16 vCPUs (Intel Xeon)."]}}